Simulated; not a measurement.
{"formula": "RbAgH2Cl4", "space_group": "I222", "property": "orbital make-up of the electronic states", "method": {"name": "r²SCAN+rVV10, with Löwdin's projections of the states", "program": "our DFT code", "known_error": "In our tests on 61 crystals, our DFT code and VASP agreed within 0.05 eV on a centre and 1 point on a share nine times in ten, but another choice of orbitals often changes a share by 10 to 60% of itself, and typically moves a centre by 0.1 eV, or by 0.3 for an early metal's d and 0.7 for a metal's p."}, "notes": ["Our DFT code projects the states on free atoms' orbitals, made orthogonal by Löwdin's method, and our own script averages over energy, so counts and shares are approximate.", "A shell's centre is the mean energy of the middle 80% of its filled states, over all its element's atoms, and its marks are the means around their 10% and 90% points. Its count includes its share of the bonds, so a formally empty shell has one too.", "Energies are from the valence-band top, and states are counted down to −12 eV, or −17 for Rb 4p and Cl 3p. A shell may have gaps between its marks, so its centre is a mean and needn't be a level. Weight in a distant band can pull a mark far out, and the centre too.", "The shares of the highest filled and the lowest empty state are means over any states that are degenerate with them. Those within 0.3 eV can differ, since a flatter band nearby can outweigh that state.", "These states are calculated without spin–orbit coupling, which would split Rb 4p.", "The remaining notes are on the crystal's structure and ground state.", "r²SCAN+rVV10 puts Cu's and Ag's filled d levels too high, so such a compound's gap is typically 1 to 2 eV too narrow, and can close."], "caution": "Some of these results are doubtful; see the notes after them.", "values": {"filled_shells": {"Rb 4p": {"electrons_per_atom": 6.0, "centre_eV": -9.26, "lower_mark_eV": -9.3, "upper_mark_eV": -9.2}, "Ag 4d": {"electrons_per_atom": 9.9, "centre_eV": -1.63, "lower_mark_eV": -3.1, "upper_mark_eV": -0.4}, "H 1s": {"electrons_per_atom": 0.5, "centre_eV": -5.88, "lower_mark_eV": -6.0, "upper_mark_eV": -5.5}, "Cl 3p": {"electrons_per_atom": 5.5, "centre_eV": -2.44, "lower_mark_eV": -5.1, "upper_mark_eV": -0.9}}, "shares_within_0.3_eV_of_the_valence_band_top_percent": {"Ag 4d": 51, "Cl 3p": 47, "the rest": 1}, "shares_within_0.3_eV_of_the_conduction_band_bottom_percent": {"Cl 3p": 8, "H 1s": 2, "Ag 4d": 1, "the rest": 90}, "shares_of_the_highest_filled_state_percent": {"Ag 4d": 51, "Cl 3p": 48, "the rest": 1}, "shares_of_the_lowest_empty_state_percent": {"Cl 3p": 6, "H 1s": 2, "Ag 4d": 1, "the rest": 92}}, "structure": {"cell": {"a": 5.975, "b": 7.482, "c": 8.161}, "sites": [["Rb", "2a", 0, 0, 0], ["Ag", "2c", 0, 0, 0.5], ["H", "4j", 0, 0.5, 0.184], ["Cl", "8k", 0.1941, 0.3611, 0.8093]], "relaxed_in": "r²SCAN+rVV10", "starting_structure": "a calculated one from the Alexandria database"}, "ground_state": {"method": "r²SCAN+rVV10", "program": "our DFT code", "energy_above_hull_meV_per_atom": 32, "magnetic_order": "none"}, "notes_on_the_results": {"notes": ["The highest energy at which Rb 4p holds most of the states is −9.13 eV, and the next band begins 3.00 eV above that.", "The rest of the states lies in shells that aren't named, such as most elements' outer s, or in no orbital, as between the atoms. At the conduction-band bottom it is so large that the named shells are a poor description. Most metals' empty p shells aren't projected on, so their neighbours' counts and shares take in part of that weight."]}, "run_times": {"this_property": ["Our DFT code, r²SCAN+rVV10 single point with density of states (8 atoms, 5×5×5 k-mesh, 12×12×12 k-mesh for the density of states): 26 s on 16 vCPUs (Intel Xeon)."]}}